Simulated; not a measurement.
{"formula": "Co4InSn6", "space_group": "I-42m", "property": "electric field gradients and quadrupole couplings", "method": {"name": "r²SCAN", "program": "dft", "known_error": "In our tests on 74 crystals, 83 quadrupole couplings of various elements lay typically 10% from the measured ones, and within 25% four times in five, though small ones can be far off."}, "notes": ["The gradients are for atoms at rest. Vzz is the tensor's principal value of largest size. A coupling is the size of eQVzz/h, for the isotope's tabulated quadrupole moment Q (Stone, IAEA, INDC(NDS)-0833, 2021). A site's number counts its element's sites in the structure's order.", "Spin–orbit coupling is left out, which can move the gradients at and beside In and Sn. In our tests it moved some heavy elements' by next to nothing, and Bi's in Bi₂Se₃ by over half.", "The remaining notes are on the crystal's structure and ground state.", "r²SCAN puts the magnetic metals Cr, Fe and Co too low in energy beside many of their compounds, so one that has been made can seem unstable, most of all where that element is among its competing phases. r²SCAN puts grey tin, the reference for Sn, about 0.1 eV per atom too far below white tin, the metal (against the real difference in Mehl et al., arXiv:2010.07168). So a metal's formation energy can be about 0.1 eV too high for each Sn atom, as our fit to measured intermetallics also finds, with a wide scatter. That changes its energy above the hull only where elemental Sn is a competing phase."], "caution": "Some of these results are doubtful; see the notes after them.", "values": {"sites": {"Co": {"Vzz_1e21_V_per_m2": -2.33, "asymmetry": 0.6, "isotope": "59Co", "quadrupole_coupling_size_MHz": 23.7, "highest_NQR_line_MHz": 4.88}, "In": {"Vzz_1e21_V_per_m2": 3.04, "asymmetry": 0.0, "Vzz_axis": "along c", "isotope": "115In", "quadrupole_coupling_size_MHz": 56.7, "highest_NQR_line_MHz": 9.45}, "Sn1": {"Vzz_1e21_V_per_m2": -25.4, "asymmetry": 0.6}, "Sn2": {"Vzz_1e21_V_per_m2": -24.5, "asymmetry": 0.18}}}, "structure": {"cell": {"a": 6.613, "c": 9.418}, "sites": [["Co", "8i", 0.1726, 0.1726, 0.4254], ["In", "2a", 0, 0, 0], ["Sn", "4c", 0, 0.5, 0], ["Sn", "8i", 0.1664, 0.1664, 0.7126]], "relaxed_in": "r²SCAN", "starting_structure": "a calculated one from the Alexandria database"}, "ground_state": {"method": "r²SCAN", "program": "dft", "energy_above_hull_meV_per_atom": 95, "magnetic_order": "none"}, "notes_on_the_results": {"notes": ["By Löwdin's projections, In's p orbital along the axis of Vzz holds 0.56 electrons, and the two across it 0.65 each on average. These counts move charge from anions to cations, so they compare only between sites with like neighbours, and to about 0.03 electron. In our tests an imbalance of under 0.2 electron followed the gradient poorly.", "At Co, Sn1 and Sn2, a coarser mesh of k-points may change the gradient by up to a quarter, or by 0.04 × 10²¹ V/m² where it is small."]}, "run_times": {"this_property": ["r²SCAN single point with electric field gradients (11 atoms, 10×10×10 k-mesh): 20 s on 16 vCPUs (AMD EPYC).", "r²SCAN single point with electric field gradients (11 atoms, 432 k-points): 36 s on 4 vCPUs (AMD EPYC).", "r²SCAN single point (11 atoms, 432 k-points): 44 s on 4 vCPUs (AMD EPYC).", "Together these used 11 vCPU-minutes."]}}